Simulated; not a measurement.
{"formula": "Hf4Ni2Al5", "space_group": "P2/m", "property": "electric field gradients and quadrupole couplings", "method": {"name": "r²SCAN", "program": "our DFT code", "known_error": "In our tests on 74 crystals, 83 quadrupole couplings of various elements lay typically 10% from the measured ones, and within 25% four times in five, though small ones can be far off."}, "notes": ["The gradients are for atoms at rest. Vzz is the tensor's principal value of largest size. A coupling is the size of eQVzz/h, for the isotope's tabulated quadrupole moment Q (Stone, IAEA, INDC(NDS)-0833, 2021). A site's number counts its element's sites in the structure's order.", "Spin–orbit coupling is left out, which can move the gradients at and beside Hf. In our tests it moved some heavy elements' by next to nothing, and Bi's in Bi₂Se₃ by over half.", "The gradient at Ni is less sure than the known error says. In our repeats of gradients over 0.3 × 10²¹ V/m² that passed our other checks, our DFT code's and VASP's sizes differed by over a quarter at 17 of 48 sites of Ni and 12 of 44 of Ir, against 4% of all others."], "caution": "Some of these results are doubtful; see the notes after them.", "structure": {"cell": {"a": 6.92, "b": 3.201, "c": 8.6, "beta": 93.97}, "sites": [["Hf", "2m", 0.2715, 0, 0.5596], ["Hf", "2m", 0.3229, 0, 0.1371], ["Ni", "2n", 0.4268, 0.5, 0.3632], ["Al", "1b", 0, 0.5, 0], ["Al", "2n", 0.0475, 0.5, 0.3197], ["Al", "2n", 0.3267, 0.5, 0.8487]], "relaxed_in": "r²SCAN", "starting_structure": "a guess, made by putting other elements into a structure that a learned potential had relaxed, and scaling its cell"}, "values": {"sites": {"Hf1": {"Vzz_1e21_V_per_m2": 11.5, "asymmetry": 0.92, "isotope": "177Hf", "quadrupole_coupling_size_MHz": 939, "highest_NQR_line_MHz": 183}, "Hf2": {"Vzz_1e21_V_per_m2": -12.0, "asymmetry": 0.89, "isotope": "177Hf", "quadrupole_coupling_size_MHz": 978, "highest_NQR_line_MHz": 192}, "Ni": {"Vzz_1e21_V_per_m2": 5.33, "asymmetry": 0.72, "isotope": "61Ni", "quadrupole_coupling_size_MHz": 20.9, "highest_NQR_line_MHz": 11.3}, "Al1": {"Vzz_1e21_V_per_m2": -3.27, "asymmetry": 0.0, "Vzz_axis": "at 58° to its shortest bond (to Al)", "isotope": "27Al", "quadrupole_coupling_size_MHz": 11.6, "highest_NQR_line_MHz": 3.48}, "Al2": {"Vzz_1e21_V_per_m2": -2.09, "asymmetry": 0.17, "Vzz_axis": "at 15° to its shortest bond (to Ni)", "isotope": "27Al", "quadrupole_coupling_size_MHz": 7.41, "highest_NQR_line_MHz": 2.21}, "Al3": {"Vzz_1e21_V_per_m2": -2.05, "asymmetry": 0.35, "Vzz_axis": "at 16° to its shortest bond (to Ni)", "isotope": "27Al", "quadrupole_coupling_size_MHz": 7.26, "highest_NQR_line_MHz": 2.13}}}, "ground_state": {"method": "r²SCAN", "program": "our DFT code", "energy_above_hull_meV_per_atom": 136, "magnetic_order": "none"}, "notes_on_the_results": {"notes": ["By Löwdin's projections, Al1's p orbital along the axis of Vzz holds 0.90 electrons, and the two across it 0.69 each on average; Al2's p orbital along the axis of Vzz holds 0.90 electrons, and the two across it 0.74 each on average; Al3's p orbital along the axis of Vzz holds 0.88 electrons, and the two across it 0.75 each on average. These counts move charge from anions to cations, so they compare only between sites with like neighbours, and to about 0.03 electron. In our tests such counts followed large changes of a gradient, but not always those of about 10%.", "At Hf1, Hf2 and Ni, a coarser mesh of k-points may change the gradient by up to a quarter, or by 0.04 × 10²¹ V/m² where it is small.", "Where the asymmetry is near 1, Vzz's sign and axis say little."]}, "run_times": {"this_property": ["Our DFT code, r²SCAN single point with electric field gradients, 2 runs (11 atoms): 12 s (448 k-points) and 18 s (980 k-points) on 16 vCPUs (AMD EPYC).", "Our DFT code, r²SCAN single point (11 atoms, 448 k-points): 14 s on 16 vCPUs (AMD EPYC).", "Together these used 12 vCPU-minutes."]}}